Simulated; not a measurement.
{"formula": "VRh3Ga2", "space_group": "P4/mmm", "property": "plasma frequency and Fermi velocity", "method": {"name": "r²SCAN", "program": "The DFT code and BoltzTraP2 26.3.1", "known_error": "In our tests on 28 metals, its plasma frequencies missed the measured ones by 13% in the median and were mostly too high, most of all in the magnets Fe and FeSn, at 1.7 and 2.6 times the measured."}, "notes": ["BoltzTraP2 interpolated the bands from 2052 irreducible k-points. The sums over the Fermi surface are at 300 K, without spin–orbit coupling, averaged over magnetic domains. The plasma frequency is Drude's, unscreened. All electrons are taken to have one mean free path λ, which isn't calculated. Correlations that make electrons heavier are left out.", "These are the figures of the magnetic order that is given, and can change much with that order.", "The remaining notes are on the crystal's structure and ground state.", "A non-collinear magnetic order, of which none was calculated, may be lower.", "r²SCAN can give a metal moments that are too large, or that the real one lacks, and can choose the wrong order."], "caution": "The crystal's structure or ground state is in some doubt; see the notes after the results.", "structure": {"cell": {"a": 2.871, "c": 9.874}, "sites": [["V", "1a", 0, 0, 0], ["Rh", "1d", 0.5, 0.5, 0.5], ["Rh", "2h", 0.5, 0.5, 0.1756], ["Ga", "2g", 0, 0, 0.3368]], "relaxed_in": "r²SCAN", "starting_structure": "a calculated one from the Alexandria database"}, "values": {"plasma_frequency_eV": 3.49, "rms_fermi_velocity_1e5_m_per_s": 4.36, "resistivity_times_mean_free_path_1e-16_ohm_m2": 19.5, "lowest_plasma_frequency_eV": 3.47, "highest_plasma_frequency_eV": 3.54, "resistivity_times_mean_free_path_along_best_axis_1e-16_ohm_m2": 19.0, "resistivity_times_mean_free_path_along_worst_axis_1e-16_ohm_m2": 20.6}, "ground_state": {"method": "r²SCAN", "program": "dft", "energy_above_hull_meV_per_atom": 27, "magnetic_order": "antiferromagnetic"}, "notes_on_the_results": {"notes": ["The plasma frequency is 3.47 eV in the ab plane and 3.54 along c, with a root mean square of 3.49. On their own k-mesh, these sums have 0.33 states per eV and atom at the Fermi level.", "The resistivity times λ is 19.0 × 10⁻¹⁶ Ω m² in the ab plane and 20.6 along c, with a harmonic mean of 19.5.", "The remaining notes are on the crystal's structure and ground state.", "In its magnetic order, a distortion shifts atoms by up to 0.05 Å, which is averaged out in the structure that is given."]}, "run_times": {"this_property": ["r²SCAN single point with band energies, 22 runs (24 atoms, 288 k-points, spin-polarised): from 64 s (bands at 51 k-points) to 2.9 min (bands at 293 k-points) on 16 vCPUs (AMD EPYC), summing to 49 min.", "BoltzTraP2, band interpolation and Boltzmann transport, 5 runs (24 atoms, 26 bands): from 4 s (51 irreducible k-points) to 44 s (2,052 irreducible k-points) on 4 vCPUs (AMD EPYC), summing to 74 s.", "Together these used 13 vCPU-hours."]}}